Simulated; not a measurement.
{"material": "amorphous Dy₀.₆Si₀.₄O₁.₂₄N₀.₃₁ on GaN", "family": "amorphous insulators on GaN and silicon carbide", "design": {"channel": "GaN", "host": "Dy", "guest": "Si", "share": 0.4, "nitrogen": 0.2}, "what": "one periodic stack of amorphous Dy₀.₆Si₀.₄O₁.₂₄N₀.₃₁ and GaN(0001), with two interfaces", "formula": "Dy27Ga120H18N135O63Si18", "method": "Quenched from the melt with the learned potential PET-MAD, and partly relaxed in r²SCAN (our DFT code) with the channel's inner planes held. The barriers use this stack's line-up, HSE06 edges for the channel, and dielectric-dependent PBE0 edges for the vibrating glass. The channel is two mirrored halves, whose backs are capped with hydrogen and face each other across a gap.", "check_against_measurements": {"summary": "Barriers for holes were compared with 18 photoemission values from three groups, mostly of simple oxides on GaN. A change of insulator within one group's values was 0.63 eV off, against 1.03 eV for predicting no change, but among the metal oxides alone it was hardly better than predicting no change. Barriers for electrons failed the same check (1.6 eV off, no better than no change), and oxynitrides, the interface's own dipole and the other properties are unchecked.", "properties": {"barrier for holes": {"bar": "missed, with an error in a change of 0.63 eV, where 0.5 was allowed and predicting no change gives 1.03", "least_change_taken_as_resolved": "0.65 eV"}}, "failed": {"barrier for electrons": "an error in a change of 1.63 eV, against a bar of 0.50 and 1.60 for predicting no change"}}, "known_limit": "Against 12 measured cases on GaN and SiC, ten of this method's conduction edges were within about 0.8 eV, as often high as low. MgO's was about 3 eV too low, and that of an oxide of Al and Ti 1.5 eV too high. So a change in the barrier for electrons between insulators was no better than predicting none. Where our DFT code holds a lanthanide's 4f shell in the core, it uses pslibrary's PAW files with an added f projector. That projector was set by agreement with VASP, so a repeat in VASP isn't wholly independent.", "caveats": ["The learned potential treated Dy as Y. DFT has Dy with its 4f shell in the core, so the edges leave out any 4f levels.", "By our own rule, a cell is partly crystallised if its cations' strongest Bragg peak is over half a perfect crystal's. Glassy ones have 0.15 to 0.4 of it, and some lie between.", "The hybrid's gaps of these glasses can miss those of real films by about 2 eV either way. Silica's is 9.9 eV against a measured 8.9 (Afanas'ev and Stesmans, 2000), and MgO's barriers on GaN are 2.3 eV for holes and 0.1 for electrons, against a measured 1.2 and 2.8 (Supardan and colleagues, 2019)."], "quench_ps": 13.8, "partly_crystallised": false, "strongest_bragg_peak_of_the_cations": 0.281, "barriers_ev": {"electrons": 1.831, "holes": 0.364}, "r2scan_gap_at_one_k_point_ev": 1.68, "largest_force_left_ev_angstrom": 0.103, "structure_from_learned_potential": {"lattice_angstrom": [[9.567, 5.524, 0.0], [-9.567, 5.524, 0.0], [0.0, 0.0, 47.069]], "sites_fractional": [["Ga", 0.9948, 0.5101, 0.5966], ["Ga", 0.1783, 0.8407, 0.5987], ["Ga", 0.998, 0.9972, 0.5954], ["Ga", 0.1695, 0.3304, 0.5924], ["Ga", 0.3206, 0.6569, 0.5982], ["Ga", 0.3328, 0.1681, 0.5916], ["Ga", 0.4955, 0.4999, 0.5984], ["Ga", 0.6549, 0.8284, 0.5958], ["Ga", 0.5032, 0.0063, 0.5938], ["Ga", 0.6663, 0.3387, 0.5993], ["Ga", 0.8314, 0.6755, 0.5959], ["Ga", 0.8398, 0.1766, 0.5969], ["N", 0.1641, 0.6702, 0.5832], ["N", 0.3354, 0.0027, 0.5812], ["N", 0.1618, 0.162, 0.5798], ["N", 0.3336, 0.5003, 0.5819], ["N", 0.4884, 0.8296, 0.5827], ["N", 0.5016, 0.3375, 0.5828], ["N", 0.6613, 0.6658, 0.5828], ["N", 0.8288, 0.9999, 0.5839], ["N", 0.6724, 0.1757, 0.5829], ["N", 0.8279, 0.5051, 0.5832], ["N", 0.0058, 0.8333, 0.5831], ["N", 0.0045, 0.3433, 0.5832], ["Ga", 0.1668, 0.6675, 0.5416], ["Ga", 0.3328, 0.9991, 0.5402], ["Ga", 0.1656, 0.1656, 0.5394], ["Ga", 0.3347, 0.5011, 0.5408], ["Ga", 0.4978, 0.832, 0.5412], ["Ga", 0.5018, 0.3354, 0.5413], ["Ga", 0.6656, 0.666, 0.5412], ["Ga", 0.8325, 1.0, 0.5415], ["Ga", 0.668, 0.169, 0.5413], ["Ga", 0.8322, 0.5003, 0.5415], ["Ga", 0.0016, 0.833, 0.5414], ["Ga", 0.0002, 0.335, 0.5411], ["N", 0.0, 0.5, 0.5273], ["N", 0.1667, 0.8333, 0.5273], ["N", 0.0, 0.0, 0.5273], ["N", 0.1667, 0.3333, 0.5273], ["N", 0.3333, 0.6667, 0.5273], ["N", 0.3333, 0.1667, 0.5273], ["N", 0.5, 0.5, 0.5273], ["N", 0.6667, 0.8333, 0.5273], ["N", 0.5, 0.0, 0.5273], ["N", 0.6667, 0.3333, 0.5273], ["N", 0.8333, 0.6667, 0.5273], ["N", 0.8333, 0.1667, 0.5273], ["Ga", 0.0, 0.5, 0.4857], ["Ga", 0.1667, 0.8333, 0.4857], ["Ga", 0.0, 0.0, 0.4857], ["Ga", 0.1667, 0.3333, 0.4857], ["Ga", 0.3333, 0.6667, 0.4857], ["Ga", 0.3333, 0.1667, 0.4857], ["Ga", 0.5, 0.5, 0.4857], ["Ga", 0.6667, 0.8333, 0.4857], ["Ga", 0.5, 0.0, 0.4857], ["Ga", 0.6667, 0.3333, 0.4857], ["Ga", 0.8333, 0.6667, 0.4857], ["Ga", 0.8333, 0.1667, 0.4857], ["N", 0.1667, 0.6667, 0.4721], ["N", 0.3333, 1.0, 0.4721], ["N", 0.1667, 0.1667, 0.4721], ["N", 0.3333, 0.5, 0.4721], ["N", 0.5, 0.8333, 0.4721], ["N", 0.5, 0.3333, 0.4721], ["N", 0.6667, 0.6667, 0.4721], ["N", 0.8333, 1.0, 0.4721], ["N", 0.6667, 0.1667, 0.4721], ["N", 0.8333, 0.5, 0.4721], ["N", 0.0, 0.8333, 0.4721], ["N", 1.0, 0.3333, 0.4721], ["Ga", 0.1667, 0.6667, 0.4306], ["Ga", 0.3333, 1.0, 0.4306], ["Ga", 0.1667, 0.1667, 0.4306], ["Ga", 0.3333, 0.5, 0.4306], ["Ga", 0.5, 0.8333, 0.4306], ["Ga", 0.5, 0.3333, 0.4306], ["Ga", 0.6667, 0.6667, 0.4306], ["Ga", 0.8333, 1.0, 0.4306], ["Ga", 0.6667, 0.1667, 0.4306], ["Ga", 0.8333, 0.5, 0.4306], ["Ga", 0.0, 0.8333, 0.4306], ["Ga", 1.0, 0.3333, 0.4306], ["N", 0.0, 0.5, 0.417], ["N", 0.1667, 0.8333, 0.417], ["N", 0.0, 0.0, 0.417], ["N", 0.1667, 0.3333, 0.417], ["N", 0.3333, 0.6667, 0.417], ["N", 0.3333, 0.1667, 0.417], ["N", 0.5, 0.5, 0.417], ["N", 0.6667, 0.8333, 0.417], ["N", 0.5, 0.0, 0.417], ["N", 0.6667, 0.3333, 0.417], ["N", 0.8333, 0.6667, 0.417], ["N", 0.8333, 0.1667, 0.417], ["Ga", 0.0, 0.5, 0.3754], ["Ga", 0.1667, 0.8333, 0.3754], ["Ga", 0.0, 0.0, 0.3754], ["Ga", 0.1667, 0.3333, 0.3754], ["Ga", 0.3333, 0.6667, 0.3754], ["Ga", 0.3333, 0.1667, 0.3754], ["Ga", 0.5, 0.5, 0.3754], ["Ga", 0.6667, 0.8333, 0.3754], ["Ga", 0.5, 0.0, 0.3754], ["Ga", 0.6667, 0.3333, 0.3754], ["Ga", 0.8333, 0.6667, 0.3754], ["Ga", 0.8333, 0.1667, 0.3754], ["N", 0.1667, 0.6667, 0.3618], ["N", 0.3333, 1.0, 0.3618], ["N", 0.1667, 0.1667, 0.3618], ["N", 0.3333, 0.5, 0.3618], ["N", 0.5, 0.8333, 0.3618], ["N", 0.5, 0.3333, 0.3618], ["N", 0.6667, 0.6667, 0.3618], ["N", 0.8333, 1.0, 0.3618], ["N", 0.6667, 0.1667, 0.3618], ["N", 0.8333, 0.5, 0.3618], ["N", 0.0, 0.8333, 0.3618], ["N", 1.0, 0.3333, 0.3618], ["H", 0.3333, 1.0, 0.3401], ["H", 0.1667, 0.1667, 0.3401], ["H", 0.3333, 0.5, 0.3401], ["H", 0.5, 0.8333, 0.3401], ["H", 0.6667, 0.6667, 0.3401], ["H", 0.6667, 0.1667, 0.3401], ["H", 0.8333, 0.5, 0.3401], ["H", 0.0, 0.8333, 0.3401], ["H", 1.0, 0.3333, 0.3401], ["Ga", 0.0016, 0.4991, 0.9991], ["Ga", 0.1615, 0.8286, 0.0009], ["Ga", 0.0037, 0.9955, 0.9976], ["Ga", 0.1704, 0.3309, 0.9986], ["Ga", 0.3305, 0.6641, 0.0016], ["Ga", 0.3358, 0.1671, 0.0002], ["Ga", 0.4994, 0.4946, 0.0023], ["Ga", 0.6704, 0.8317, 0.0076], ["Ga", 0.5056, 0.0013, 0.9985], ["Ga", 0.6696, 0.3332, 0.9974], ["Ga", 0.837, 0.6629, 0.0037], ["Ga", 0.837, 0.1631, 0.9984], ["N", 0.1664, 0.6656, 0.015], ["N", 0.3352, 0.998, 0.012], ["N", 0.1676, 0.1646, 0.0131], ["N", 0.3328, 0.4981, 0.0138], ["N", 0.5018, 0.8324, 0.0133], ["N", 0.5026, 0.3296, 0.0144], ["N", 0.666, 0.6623, 0.0144], ["N", 0.8379, 0.9978, 0.014], ["N", 0.6712, 0.1664, 0.0123], ["N", 0.8351, 0.4946, 0.0143], ["N", 0.0004, 0.833, 0.0156], ["N", 0.0034, 0.3311, 0.0119], ["Ga", 0.1655, 0.6663, 0.0556], ["Ga", 0.3334, 0.9999, 0.0545], ["Ga", 0.1667, 0.1664, 0.0547], ["Ga", 0.3322, 0.499, 0.0553], ["Ga", 0.4986, 0.8337, 0.0558], ["Ga", 0.5008, 0.3319, 0.0553], ["Ga", 0.6665, 0.6647, 0.0566], ["Ga", 0.8366, 0.0022, 0.0557], ["Ga", 0.6678, 0.1674, 0.0542], ["Ga", 0.8336, 0.4979, 0.0553], ["Ga", 0.0009, 0.8345, 0.056], ["Ga", 0.0009, 0.3335, 0.0542], ["N", 0.0, 0.5, 0.0688], ["N", 0.1667, 0.8333, 0.0688], ["N", 0.0, 0.0, 0.0688], ["N", 0.1667, 0.3333, 0.0688], ["N", 0.3333, 0.6667, 0.0688], ["N", 0.3333, 0.1667, 0.0688], ["N", 0.5, 0.5, 0.0688], ["N", 0.6667, 0.8333, 0.0688], ["N", 0.5, 0.0, 0.0688], ["N", 0.6667, 0.3333, 0.0688], ["N", 0.8333, 0.6667, 0.0688], ["N", 0.8333, 0.1667, 0.0688], ["Ga", 0.0, 0.5, 0.1104], ["Ga", 0.1667, 0.8333, 0.1104], ["Ga", 0.0, 0.0, 0.1104], ["Ga", 0.1667, 0.3333, 0.1104], ["Ga", 0.3333, 0.6667, 0.1104], ["Ga", 0.3333, 0.1667, 0.1104], ["Ga", 0.5, 0.5, 0.1104], ["Ga", 0.6667, 0.8333, 0.1104], ["Ga", 0.5, 0.0, 0.1104], ["Ga", 0.6667, 0.3333, 0.1104], ["Ga", 0.8333, 0.6667, 0.1104], ["Ga", 0.8333, 0.1667, 0.1104], ["N", 0.1667, 0.6667, 0.124], ["N", 0.3333, 1.0, 0.124], ["N", 0.1667, 0.1667, 0.124], ["N", 0.3333, 0.5, 0.124], ["N", 0.5, 0.8333, 0.124], ["N", 0.5, 0.3333, 0.124], ["N", 0.6667, 0.6667, 0.124], ["N", 0.8333, 1.0, 0.124], ["N", 0.6667, 0.1667, 0.124], ["N", 0.8333, 0.5, 0.124], ["N", 0.0, 0.8333, 0.124], ["N", 1.0, 0.3333, 0.124], ["Ga", 0.1667, 0.6667, 0.1655], ["Ga", 0.3333, 1.0, 0.1655], ["Ga", 0.1667, 0.1667, 0.1655], ["Ga", 0.3333, 0.5, 0.1655], ["Ga", 0.5, 0.8333, 0.1655], ["Ga", 0.5, 0.3333, 0.1655], ["Ga", 0.6667, 0.6667, 0.1655], ["Ga", 0.8333, 1.0, 0.1655], ["Ga", 0.6667, 0.1667, 0.1655], ["Ga", 0.8333, 0.5, 0.1655], ["Ga", 0.0, 0.8333, 0.1655], ["Ga", 1.0, 0.3333, 0.1655], ["N", 0.0, 0.5, 0.1791], ["N", 0.1667, 0.8333, 0.1791], ["N", 0.0, 0.0, 0.1791], ["N", 0.1667, 0.3333, 0.1791], ["N", 0.3333, 0.6667, 0.1791], ["N", 0.3333, 0.1667, 0.1791], ["N", 0.5, 0.5, 0.1791], ["N", 0.6667, 0.8333, 0.1791], ["N", 0.5, 0.0, 0.1791], ["N", 0.6667, 0.3333, 0.1791], ["N", 0.8333, 0.6667, 0.1791], ["N", 0.8333, 0.1667, 0.1791], ["Ga", 0.0, 0.5, 0.2207], ["Ga", 0.1667, 0.8333, 0.2207], ["Ga", 0.0, 0.0, 0.2207], ["Ga", 0.1667, 0.3333, 0.2207], ["Ga", 0.3333, 0.6667, 0.2207], ["Ga", 0.3333, 0.1667, 0.2207], ["Ga", 0.5, 0.5, 0.2207], ["Ga", 0.6667, 0.8333, 0.2207], ["Ga", 0.5, 0.0, 0.2207], ["Ga", 0.6667, 0.3333, 0.2207], ["Ga", 0.8333, 0.6667, 0.2207], ["Ga", 0.8333, 0.1667, 0.2207], ["N", 0.1667, 0.6667, 0.2343], ["N", 0.3333, 1.0, 0.2343], ["N", 0.1667, 0.1667, 0.2343], ["N", 0.3333, 0.5, 0.2343], ["N", 0.5, 0.8333, 0.2343], ["N", 0.5, 0.3333, 0.2343], ["N", 0.6667, 0.6667, 0.2343], ["N", 0.8333, 1.0, 0.2343], ["N", 0.6667, 0.1667, 0.2343], ["N", 0.8333, 0.5, 0.2343], ["N", 0.0, 0.8333, 0.2343], ["N", 1.0, 0.3333, 0.2343], ["H", 0.3333, 1.0, 0.256], ["H", 0.1667, 0.1667, 0.256], ["H", 0.3333, 0.5, 0.256], ["H", 0.5, 0.8333, 0.256], ["H", 0.6667, 0.6667, 0.256], ["H", 0.6667, 0.1667, 0.256], ["H", 0.8333, 0.5, 0.256], ["H", 0.0, 0.8333, 0.256], ["H", 1.0, 0.3333, 0.256], ["N", 0.0265, 0.9968, 0.6353], ["Si", 0.3902, 0.9503, 0.6542], ["N", 0.1352, 0.8046, 0.9602], ["O", 0.828, 0.9587, 0.909], ["O", 0.0586, 0.3489, 0.6953], ["O", 0.9595, 0.1702, 0.8021], ["N", 0.7043, 0.7099, 0.8742], ["O", 0.8289, 0.7174, 0.6354], ["O", 0.2714, 0.5911, 0.6357], ["O", 0.3139, 0.1692, 0.6307], ["O", 0.4565, 0.8734, 0.6739], ["O", 0.3887, 0.3539, 0.8561], ["O", 0.8706, 0.1349, 0.7517], ["Dy", 0.0863, 0.7527, 0.8873], ["Si", 0.1633, 0.6644, 0.9482], ["Si", 0.7781, 0.7915, 0.9058], ["O", 0.6825, 0.0565, 0.7934], ["Si", 0.0294, 0.9395, 0.8271], ["Dy", 0.5276, 0.1254, 0.7985], ["O", 0.2071, 0.1746, 0.6776], ["O", 0.27, 0.9745, 0.8945], ["Si", 0.3565, 0.3348, 0.9475], ["O", 0.4533, 0.2824, 0.7954], ["O", 0.8313, 0.4578, 0.7078], ["Dy", 0.8669, 0.279, 0.7179], ["Dy", 0.2857, 0.331, 0.8088], ["Dy", 0.4718, 0.3259, 0.6614], ["O", 0.5092, 0.001, 0.9593], ["O", 0.8217, 0.9105, 0.6743], ["N", 0.9187, 0.7625, 0.9146], ["O", 0.7622, 0.85, 0.7671], ["Dy", 0.7826, 0.6759, 0.7815], ["Dy", 0.5623, 0.8191, 0.7893], ["Si", 0.4562, 0.7072, 0.7295], ["O", 0.6123, 0.8681, 0.8399], ["Dy", 0.0688, 0.3991, 0.6512], ["O", 0.0102, 0.8589, 0.7957], ["N", 0.633, 0.2539, 0.7405], ["Si", 0.7352, 0.4323, 0.7368], ["O", 0.1582, 0.2835, 0.6316], ["Dy", 0.63, 0.5096, 0.8513], ["O", 0.4086, 0.6182, 0.7595], ["Dy", 0.7011, 0.0138, 0.6556], ["O", 0.6756, 0.3591, 0.9597], ["Dy", 0.2006, 0.7911, 0.8103], ["O", 0.4015, 0.8997, 0.792], ["O", 0.8697, 0.2245, 0.9054], ["Si", 0.3012, 0.371, 0.8846], ["Dy", 0.4758, 0.9114, 0.866], ["O", 0.0329, 0.5205, 0.9606], ["Si", 0.8375, 0.1699, 0.7837], ["O", 0.8144, 0.5123, 0.8311], ["Dy", 0.982, 0.1714, 0.8487], ["Si", 0.1985, 0.5436, 0.8561], ["O", 0.0735, 0.5891, 0.7956], ["Dy", 0.7761, 0.9219, 0.7213], ["O", 0.8346, 0.281, 0.8533], ["O", 0.1138, 0.8742, 0.8455], ["O", 0.9868, 0.8011, 0.6786], ["O", 0.2478, 0.8608, 0.6363], ["Dy", 0.2158, 0.427, 0.7301], ["O", 0.0013, 0.9846, 0.7289], ["O", 0.1617, 0.4145, 0.8339], ["O", 0.8489, 0.131, 0.9608], ["Si", 0.9648, 0.4709, 0.7754], ["Dy", 0.4547, 0.6633, 0.6624], ["O", 0.8477, 0.6743, 0.9651], ["Dy", 0.6983, 0.5158, 0.9322], ["O", 0.863, 0.202, 0.6361], ["O", 0.4093, 0.4105, 0.7121], ["O", 0.6122, 0.8138, 0.6338], ["O", 0.3835, 0.0551, 0.6786], ["O", 0.5188, 0.8506, 0.9059], ["Dy", 0.678, 0.0306, 0.9283], ["N", 0.6445, 0.5171, 0.743], ["O", 0.8596, 0.5227, 0.7621], ["Si", 0.1671, 0.1496, 0.6442], ["O", 0.0351, 0.4288, 0.7502], ["Dy", 0.0278, 0.0575, 0.7712], ["N", 0.6477, 0.6661, 0.8173], ["O", 0.5237, 0.0417, 0.6329], ["N", 0.5847, 0.7013, 0.7102], ["O", 0.6622, 0.3704, 0.6382], ["Si", 0.7654, 0.2601, 0.8875], ["Dy", 0.0074, 0.1436, 0.9308], ["Si", 0.9799, 0.8121, 0.949], ["O", 0.6502, 0.6989, 0.9286], ["O", 0.0412, 0.5418, 0.8614], ["N", 0.0135, 0.9744, 0.9582], ["O", 0.4699, 0.4916, 0.6376], ["Dy", 0.8362, 0.5537, 0.6639], ["O", 0.283, 0.7115, 0.846], ["Dy", 0.1607, 0.9893, 0.7019], ["O", 0.3093, 0.6709, 0.9628], ["Si", 0.7152, 0.798, 0.8433], ["O", 0.8473, 0.3205, 0.7895], ["N", 0.2831, 0.5145, 0.8831], ["Si", 0.8707, 0.4498, 0.8551], ["Si", 0.9137, 0.859, 0.6559], ["O", 0.4826, 0.4736, 0.9635], ["O", 0.6129, 0.1224, 0.8921], ["O", 0.4411, 0.0653, 0.8405], ["Dy", 0.4111, 0.6438, 0.9213], ["O", 0.324, 0.0602, 0.7355], ["N", 0.771, 0.4208, 0.8862], ["Dy", 0.428, 0.2806, 0.7491], ["O", 0.3486, 0.1877, 0.9592], ["O", 0.1485, 0.2179, 0.8848], ["Dy", 0.2934, 0.1111, 0.8599], ["O", 0.5279, 0.8714, 0.7395], ["Si", 0.5756, 0.545, 0.713], ["Dy", 0.3279, 0.9852, 0.9376], ["O", 0.3216, 0.6317, 0.7083], ["N", 0.1503, 0.1151, 0.8241], ["O", 0.6384, 0.5138, 0.6846], ["N", 0.8855, 0.9325, 0.8404], ["N", 0.3985, 0.3798, 0.9134], ["O", 0.2026, 0.3166, 0.9582], ["N", 0.2154, 0.7075, 0.915], ["Dy", 0.5025, 0.0364, 0.7176], ["O", 0.7164, 0.0776, 0.7001], ["O", 0.2217, 0.2723, 0.7633], ["O", 0.9731, 0.5165, 0.6361]]}, "structure_after_r2scan": {"lattice_angstrom": [[9.567, 5.524, 0.0], [-9.567, 5.524, 0.0], [0.0, 0.0, 47.069]], "sites_fractional": [["Ga", 0.9956, 0.5116, 0.5966], ["Ga", 0.18, 0.8423, 0.5986], ["Ga", 0.9999, 0.9991, 0.5954], ["Ga", 0.1705, 0.3323, 0.5926], ["Ga", 0.322, 0.6587, 0.5981], ["Ga", 0.3339, 0.1699, 0.592], ["Ga", 0.4963, 0.501, 0.5985], ["Ga", 0.6563, 0.8303, 0.5958], ["Ga", 0.5044, 0.0079, 0.5938], ["Ga", 0.6668, 0.3403, 0.5996], ["Ga", 0.8329, 0.6776, 0.596], ["Ga", 0.8411, 0.1784, 0.5968], ["N", 0.1653, 0.6717, 0.5831], ["N", 0.3368, 0.005, 0.5812], ["N", 0.1633, 0.164, 0.5799], ["N", 0.3345, 0.5016, 0.5819], ["N", 0.4897, 0.8314, 0.5826], ["N", 0.5024, 0.3388, 0.5828], ["N", 0.6626, 0.6674, 0.5828], ["N", 0.8304, 0.0015, 0.5838], ["N", 0.6738, 0.1776, 0.5829], ["N", 0.8286, 0.5068, 0.5832], ["N", 0.0072, 0.8352, 0.5831], ["N", 0.0059, 0.3451, 0.5831], ["Ga", 0.167, 0.6677, 0.5417], ["Ga", 0.333, 0.9994, 0.5403], ["Ga", 0.1658, 0.1658, 0.5395], ["Ga", 0.3348, 0.5012, 0.5409], ["Ga", 0.4977, 0.8322, 0.5413], ["Ga", 0.502, 0.3355, 0.5414], ["Ga", 0.6656, 0.6661, 0.5413], ["Ga", 0.8326, 0.0002, 0.5416], ["Ga", 0.6682, 0.1693, 0.5414], ["Ga", 0.8321, 0.5005, 0.5416], ["Ga", 0.0018, 0.8332, 0.5414], ["Ga", 0.0005, 0.3353, 0.5412], ["N", 0.0, 0.5, 0.5273], ["N", 0.1667, 0.8333, 0.5273], ["N", 0.0, 0.0, 0.5273], ["N", 0.1667, 0.3333, 0.5273], ["N", 0.3333, 0.6667, 0.5273], ["N", 0.3333, 0.1667, 0.5273], ["N", 0.5, 0.5, 0.5273], ["N", 0.6667, 0.8333, 0.5273], ["N", 0.5, 0.0, 0.5273], ["N", 0.6667, 0.3333, 0.5273], ["N", 0.8333, 0.6667, 0.5273], ["N", 0.8333, 0.1667, 0.5273], ["Ga", 0.0, 0.5, 0.4857], ["Ga", 0.1667, 0.8333, 0.4857], ["Ga", 0.0, 0.0, 0.4857], ["Ga", 0.1667, 0.3333, 0.4857], ["Ga", 0.3333, 0.6667, 0.4857], ["Ga", 0.3333, 0.1667, 0.4857], ["Ga", 0.5, 0.5, 0.4857], ["Ga", 0.6667, 0.8333, 0.4857], ["Ga", 0.5, 0.0, 0.4857], ["Ga", 0.6667, 0.3333, 0.4857], ["Ga", 0.8333, 0.6667, 0.4857], ["Ga", 0.8333, 0.1667, 0.4857], ["N", 0.1667, 0.6667, 0.4721], ["N", 0.3333, 1.0, 0.4721], ["N", 0.1667, 0.1667, 0.4721], ["N", 0.3333, 0.5, 0.4721], ["N", 0.5, 0.8333, 0.4721], ["N", 0.5, 0.3333, 0.4721], ["N", 0.6667, 0.6667, 0.4721], ["N", 0.8333, 1.0, 0.4721], ["N", 0.6667, 0.1667, 0.4721], ["N", 0.8333, 0.5, 0.4721], ["N", 0.0, 0.8333, 0.4721], ["N", 1.0, 0.3333, 0.4721], ["Ga", 0.1667, 0.6667, 0.4306], ["Ga", 0.3333, 1.0, 0.4306], ["Ga", 0.1667, 0.1667, 0.4306], ["Ga", 0.3333, 0.5, 0.4306], ["Ga", 0.5, 0.8333, 0.4306], ["Ga", 0.5, 0.3333, 0.4306], ["Ga", 0.6667, 0.6667, 0.4306], ["Ga", 0.8333, 1.0, 0.4306], ["Ga", 0.6667, 0.1667, 0.4306], ["Ga", 0.8333, 0.5, 0.4306], ["Ga", 0.0, 0.8333, 0.4306], ["Ga", 1.0, 0.3333, 0.4306], ["N", 0.0, 0.5, 0.417], ["N", 0.1667, 0.8333, 0.417], ["N", 0.0, 0.0, 0.417], ["N", 0.1667, 0.3333, 0.417], ["N", 0.3333, 0.6667, 0.417], ["N", 0.3333, 0.1667, 0.417], ["N", 0.5, 0.5, 0.417], ["N", 0.6667, 0.8333, 0.417], ["N", 0.5, 0.0, 0.417], ["N", 0.6667, 0.3333, 0.417], ["N", 0.8333, 0.6667, 0.417], ["N", 0.8333, 0.1667, 0.417], ["Ga", 0.0, 0.5, 0.3754], ["Ga", 0.1667, 0.8333, 0.3754], ["Ga", 0.0, 0.0, 0.3754], ["Ga", 0.1667, 0.3333, 0.3754], ["Ga", 0.3333, 0.6667, 0.3754], ["Ga", 0.3333, 0.1667, 0.3754], ["Ga", 0.5, 0.5, 0.3754], ["Ga", 0.6667, 0.8333, 0.3754], ["Ga", 0.5, 0.0, 0.3754], ["Ga", 0.6667, 0.3333, 0.3754], ["Ga", 0.8333, 0.6667, 0.3754], ["Ga", 0.8333, 0.1667, 0.3754], ["N", 0.1667, 0.6667, 0.3618], ["N", 0.3333, 1.0, 0.3618], ["N", 0.1667, 0.1667, 0.3618], ["N", 0.3333, 0.5, 0.3618], ["N", 0.5, 0.8333, 0.3618], ["N", 0.5, 0.3333, 0.3618], ["N", 0.6667, 0.6667, 0.3618], ["N", 0.8333, 1.0, 0.3618], ["N", 0.6667, 0.1667, 0.3618], ["N", 0.8333, 0.5, 0.3618], ["N", 0.0, 0.8333, 0.3618], ["N", 1.0, 0.3333, 0.3618], ["H", 0.3333, 1.0, 0.3401], ["H", 0.1667, 0.1667, 0.3401], ["H", 0.3333, 0.5, 0.3401], ["H", 0.5, 0.8333, 0.3401], ["H", 0.6667, 0.6667, 0.3401], ["H", 0.6667, 0.1667, 0.3401], ["H", 0.8333, 0.5, 0.3401], ["H", 0.0, 0.8333, 0.3401], ["H", 1.0, 0.3333, 0.3401], ["Ga", 0.9998, 0.4969, 0.9992], ["Ga", 0.1592, 0.8265, 0.0004], ["Ga", 0.0026, 0.9936, 0.9972], ["Ga", 0.1687, 0.3288, 0.9983], ["Ga", 0.3288, 0.6629, 0.0013], ["Ga", 0.3344, 0.1652, 0.0], ["Ga", 0.4972, 0.4925, 0.0016], ["Ga", 0.6695, 0.8308, 0.0069], ["Ga", 0.504, 1.0, 0.9981], ["Ga", 0.668, 0.332, 0.9973], ["Ga", 0.835, 0.6611, 0.0031], ["Ga", 0.835, 0.1612, 0.9979], ["N", 0.1649, 0.6643, 0.0149], ["N", 0.3333, 0.9962, 0.0119], ["N", 0.1665, 0.163, 0.013], ["N", 0.3313, 0.4968, 0.0135], ["N", 0.5006, 0.8311, 0.0131], ["N", 0.5008, 0.3283, 0.0142], ["N", 0.6641, 0.6605, 0.014], ["N", 0.8373, 0.9967, 0.0138], ["N", 0.6698, 0.165, 0.0122], ["N", 0.8338, 0.4936, 0.0142], ["N", 0.9987, 0.8309, 0.0153], ["N", 0.0021, 0.3291, 0.0119], ["Ga", 0.1653, 0.6663, 0.0555], ["Ga", 0.3332, 0.9996, 0.0543], ["Ga", 0.1665, 0.1662, 0.0545], ["Ga", 0.332, 0.4988, 0.0551], ["Ga", 0.4985, 0.8336, 0.0556], ["Ga", 0.5006, 0.3318, 0.0551], ["Ga", 0.6663, 0.6645, 0.0562], ["Ga", 0.8365, 0.0021, 0.0554], ["Ga", 0.6676, 0.1673, 0.0539], ["Ga", 0.8335, 0.4979, 0.0551], ["Ga", 0.0007, 0.8343, 0.0557], ["Ga", 0.0007, 0.3331, 0.054], ["N", 0.0, 0.5, 0.0688], ["N", 0.1667, 0.8333, 0.0688], ["N", 0.0, 0.0, 0.0688], ["N", 0.1667, 0.3333, 0.0688], ["N", 0.3333, 0.6667, 0.0688], ["N", 0.3333, 0.1667, 0.0688], ["N", 0.5, 0.5, 0.0688], ["N", 0.6667, 0.8333, 0.0688], ["N", 0.5, 0.0, 0.0688], ["N", 0.6667, 0.3333, 0.0688], ["N", 0.8333, 0.6667, 0.0688], ["N", 0.8333, 0.1667, 0.0688], ["Ga", 0.0, 0.5, 0.1104], ["Ga", 0.1667, 0.8333, 0.1104], ["Ga", 0.0, 0.0, 0.1104], ["Ga", 0.1667, 0.3333, 0.1104], ["Ga", 0.3333, 0.6667, 0.1104], ["Ga", 0.3333, 0.1667, 0.1104], ["Ga", 0.5, 0.5, 0.1104], ["Ga", 0.6667, 0.8333, 0.1104], ["Ga", 0.5, 0.0, 0.1104], ["Ga", 0.6667, 0.3333, 0.1104], ["Ga", 0.8333, 0.6667, 0.1104], ["Ga", 0.8333, 0.1667, 0.1104], ["N", 0.1667, 0.6667, 0.124], ["N", 0.3333, 1.0, 0.124], ["N", 0.1667, 0.1667, 0.124], ["N", 0.3333, 0.5, 0.124], ["N", 0.5, 0.8333, 0.124], ["N", 0.5, 0.3333, 0.124], ["N", 0.6667, 0.6667, 0.124], ["N", 0.8333, 1.0, 0.124], ["N", 0.6667, 0.1667, 0.124], ["N", 0.8333, 0.5, 0.124], ["N", 0.0, 0.8333, 0.124], ["N", 1.0, 0.3333, 0.124], ["Ga", 0.1667, 0.6667, 0.1655], ["Ga", 0.3333, 1.0, 0.1655], ["Ga", 0.1667, 0.1667, 0.1655], ["Ga", 0.3333, 0.5, 0.1655], ["Ga", 0.5, 0.8333, 0.1655], ["Ga", 0.5, 0.3333, 0.1655], ["Ga", 0.6667, 0.6667, 0.1655], ["Ga", 0.8333, 1.0, 0.1655], ["Ga", 0.6667, 0.1667, 0.1655], ["Ga", 0.8333, 0.5, 0.1655], ["Ga", 0.0, 0.8333, 0.1655], ["Ga", 1.0, 0.3333, 0.1655], ["N", 0.0, 0.5, 0.1791], ["N", 0.1667, 0.8333, 0.1791], ["N", 0.0, 0.0, 0.1791], ["N", 0.1667, 0.3333, 0.1791], ["N", 0.3333, 0.6667, 0.1791], ["N", 0.3333, 0.1667, 0.1791], ["N", 0.5, 0.5, 0.1791], ["N", 0.6667, 0.8333, 0.1791], ["N", 0.5, 0.0, 0.1791], ["N", 0.6667, 0.3333, 0.1791], ["N", 0.8333, 0.6667, 0.1791], ["N", 0.8333, 0.1667, 0.1791], ["Ga", 0.0, 0.5, 0.2207], ["Ga", 0.1667, 0.8333, 0.2207], ["Ga", 0.0, 0.0, 0.2207], ["Ga", 0.1667, 0.3333, 0.2207], ["Ga", 0.3333, 0.6667, 0.2207], ["Ga", 0.3333, 0.1667, 0.2207], ["Ga", 0.5, 0.5, 0.2207], ["Ga", 0.6667, 0.8333, 0.2207], ["Ga", 0.5, 0.0, 0.2207], ["Ga", 0.6667, 0.3333, 0.2207], ["Ga", 0.8333, 0.6667, 0.2207], ["Ga", 0.8333, 0.1667, 0.2207], ["N", 0.1667, 0.6667, 0.2343], ["N", 0.3333, 1.0, 0.2343], ["N", 0.1667, 0.1667, 0.2343], ["N", 0.3333, 0.5, 0.2343], ["N", 0.5, 0.8333, 0.2343], ["N", 0.5, 0.3333, 0.2343], ["N", 0.6667, 0.6667, 0.2343], ["N", 0.8333, 1.0, 0.2343], ["N", 0.6667, 0.1667, 0.2343], ["N", 0.8333, 0.5, 0.2343], ["N", 0.0, 0.8333, 0.2343], ["N", 1.0, 0.3333, 0.2343], ["H", 0.3333, 1.0, 0.256], ["H", 0.1667, 0.1667, 0.256], ["H", 0.3333, 0.5, 0.256], ["H", 0.5, 0.8333, 0.256], ["H", 0.6667, 0.6667, 0.256], ["H", 0.6667, 0.1667, 0.256], ["H", 0.8333, 0.5, 0.256], ["H", 0.0, 0.8333, 0.256], ["H", 1.0, 0.3333, 0.256], ["N", 0.0293, 0.0001, 0.6353], ["Si", 0.393, 0.9545, 0.6542], ["N", 0.1312, 0.8004, 0.9596], ["O", 0.8218, 0.952, 0.9088], ["O", 0.0591, 0.3534, 0.6955], ["O", 0.9506, 0.1677, 0.8023], ["N", 0.6989, 0.7068, 0.8735], ["O", 0.8322, 0.7215, 0.6353], ["O", 0.2737, 0.594, 0.6355], ["O", 0.3164, 0.175, 0.6309], ["O", 0.4587, 0.877, 0.6737], ["O", 0.3812, 0.3475, 0.8558], ["O", 0.8687, 0.1379, 0.7515], ["Dy", 0.0805, 0.7437, 0.8872], ["Si", 0.1581, 0.6591, 0.948], ["Si", 0.7722, 0.7851, 0.9053], ["O", 0.6748, 0.0576, 0.792], ["Si", 0.0228, 0.9355, 0.8269], ["Dy", 0.5147, 0.1173, 0.7982], ["O", 0.2071, 0.1772, 0.678], ["O", 0.2699, 0.9625, 0.8936], ["Si", 0.3505, 0.328, 0.9472], ["O", 0.4522, 0.2838, 0.7952], ["O", 0.836, 0.4664, 0.7075], ["Dy", 0.867, 0.284, 0.718], ["Dy", 0.2819, 0.3268, 0.8088], ["Dy", 0.4735, 0.33, 0.6624], ["O", 0.505, 0.995, 0.9591], ["O", 0.8237, 0.9137, 0.6741], ["N", 0.9156, 0.7596, 0.9139], ["O", 0.7618, 0.8533, 0.7669], ["Dy", 0.7793, 0.6783, 0.7814], ["Dy", 0.5581, 0.8195, 0.7887], ["Si", 0.4556, 0.7108, 0.729], ["O", 0.6061, 0.8682, 0.8399], ["Dy", 0.0711, 0.4032, 0.6516], ["O", 0.0069, 0.8563, 0.7955], ["N", 0.6348, 0.2607, 0.7387], ["Si", 0.7375, 0.4394, 0.7362], ["O", 0.1586, 0.2863, 0.6317], ["Dy", 0.6207, 0.5083, 0.8498], ["O", 0.4097, 0.6217, 0.759], ["Dy", 0.7042, 0.0171, 0.6559], ["O", 0.6712, 0.355, 0.9597], ["Dy", 0.1954, 0.7901, 0.8111], ["O", 0.3932, 0.893, 0.7913], ["O", 0.861, 0.2138, 0.9046], ["Si", 0.2938, 0.3632, 0.8844], ["Dy", 0.4636, 0.9039, 0.8661], ["O", 0.0279, 0.5158, 0.9607], ["Si", 0.8318, 0.1709, 0.7834], ["O", 0.8077, 0.5091, 0.8323], ["Dy", 0.9745, 0.1673, 0.8485], ["Si", 0.1906, 0.536, 0.8562], ["O", 0.0707, 0.5889, 0.7962], ["Dy", 0.7757, 0.9266, 0.7213], ["O", 0.8237, 0.2745, 0.8533], ["O", 0.1048, 0.8706, 0.8461], ["O", 0.9892, 0.8046, 0.6787], ["O", 0.2512, 0.8652, 0.6361], ["Dy", 0.2159, 0.4292, 0.7302], ["O", 0.0003, 0.9882, 0.7288], ["O", 0.1541, 0.4078, 0.8338], ["O", 0.8431, 0.1259, 0.9604], ["Si", 0.9637, 0.4735, 0.7753], ["Dy", 0.4577, 0.6668, 0.6625], ["O", 0.8432, 0.6693, 0.9645], ["Dy", 0.6932, 0.5087, 0.9314], ["O", 0.8655, 0.2046, 0.6359], ["O", 0.4114, 0.4153, 0.7112], ["O", 0.6137, 0.8169, 0.6336], ["O", 0.3874, 0.061, 0.6782], ["O", 0.5107, 0.8422, 0.9055], ["Dy", 0.6718, 0.0221, 0.9275], ["N", 0.647, 0.5242, 0.7423], ["O", 0.861, 0.5276, 0.7617], ["Si", 0.169, 0.1535, 0.6446], ["O", 0.0363, 0.433, 0.7502], ["Dy", 0.0226, 0.0578, 0.7716], ["N", 0.639, 0.6648, 0.8168], ["O", 0.5265, 0.0446, 0.6327], ["N", 0.5844, 0.7064, 0.7096], ["O", 0.6626, 0.3743, 0.6383], ["Si", 0.7568, 0.253, 0.8877], ["Dy", 0.0004, 0.1383, 0.9303], ["Si", 0.9749, 0.8077, 0.9485], ["O", 0.6446, 0.6915, 0.9281], ["O", 0.0336, 0.5335, 0.8619], ["N", 0.0083, 0.9698, 0.9579], ["O", 0.47, 0.493, 0.6375], ["Dy", 0.8393, 0.5585, 0.6641], ["O", 0.2739, 0.7043, 0.8462], ["Dy", 0.1611, 0.9928, 0.7026], ["O", 0.3046, 0.6671, 0.9627], ["Si", 0.7081, 0.7967, 0.8429], ["O", 0.8442, 0.3226, 0.7887], ["N", 0.2773, 0.5074, 0.8828], ["Si", 0.8624, 0.4439, 0.8559], ["Si", 0.9163, 0.8624, 0.6561], ["O", 0.4768, 0.4677, 0.9628], ["O", 0.6037, 0.1153, 0.8922], ["O", 0.4264, 0.0551, 0.8396], ["Dy", 0.4026, 0.6365, 0.9211], ["O", 0.327, 0.0657, 0.7356], ["N", 0.7659, 0.4144, 0.8872], ["Dy", 0.4303, 0.2863, 0.7488], ["O", 0.3445, 0.1817, 0.9591], ["O", 0.1408, 0.2107, 0.8844], ["Dy", 0.2839, 0.104, 0.8603], ["O", 0.5271, 0.875, 0.739], ["Si", 0.5772, 0.5511, 0.7125], ["Dy", 0.3248, 0.9807, 0.9372], ["O", 0.3205, 0.6337, 0.708], ["N", 0.1444, 0.1103, 0.8235], ["O", 0.6416, 0.522, 0.684], ["N", 0.8784, 0.9301, 0.8393], ["N", 0.3896, 0.3677, 0.913], ["O", 0.1974, 0.311, 0.9582], ["N", 0.2078, 0.6952, 0.9146], ["Dy", 0.5037, 0.0412, 0.7172], ["O", 0.7186, 0.0822, 0.6999], ["O", 0.22, 0.2729, 0.7632], ["O", 0.9741, 0.5183, 0.6358]]}, "definitions": "The barrier for holes is the channel's valence edge less the insulator's, and that for electrons is the insulator's conduction edge less the channel's. By our own rule, the glass's valence edge passes over one filled level for every 20 anions, which in oxides usually puts it 0.2 to 0.7 eV under the highest, and with nitrogen can put it further. Its conduction edge passes over up to as many empty levels that are spread over fewer than ten atoms.", "run_times": ["r²SCAN and HSE06 on the channel's crystal in our DFT code (4 atoms): 11 s on 16 vCPUs (Intel Xeon).", "melt, quench and vibrations of the glass with PET-MAD, 6 runs (107 atoms): 843 to 2,946 s each on 4 vCPUs (AMD EPYC, Intel Xeon).", "r²SCAN relaxation of the glass in our DFT code, 6 runs (107 atoms): 117 to 665 s each on 16 vCPUs (AMD EPYC, Intel Xeon).", "levels of the glass in our DFT code, once with HSE06 and twice with dielectric-dependent PBE0, 6 runs (107 atoms): 347 to 951 s each on 16 vCPUs (Intel Xeon).", "melt and quench of the insulator on the channel with PET-MAD, 10 runs (291 atoms): 682 to 3,640 s each on 16 vCPUs (AMD EPYC, Intel Xeon).", "r²SCAN relaxation of the stack in our DFT code, 10 runs (381 atoms): 353 to 1,238 s each on 16 vCPUs (AMD EPYC, Intel Xeon)."]}